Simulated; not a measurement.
{"formula": "CsNaPH", "space_group": "P3m1", "property": "refractive index and optical absorption", "method": {"name": "r²SCAN+rVV10 by independent particles, moved to HSE06's gap, without excitons, local fields, phonons or spin–orbit coupling", "program": "dft", "known_error": "In our tests on 54 crystals with direct gaps over 1.2 eV, it missed the refractive index measured below the gap by 3% on average, while Abbe numbers were about a quarter too high, and absorption near the edge was often only half the measured."}, "notes": ["The onsets share the error of HSE06's gap. In our tests on 150 semiconductors to which it gave 1 to 4 eV, HSE06 missed the measured gap by 0.3 eV on average, and was up to about 1 eV too narrow in ionic ones.", "The remaining notes are on the crystal's structure and ground state.", "The gap in r²SCAN+rVV10 is typically 20 to 30% too narrow, by our tests."], "values": {"refractive_index_at_long_wavelengths": 2.08, "electronic_permittivity": 4.35, "refractive_index_at_589_nm": 2.36, "refractive_index_at_589_nm_by_polarisation": {"across c": 2.43, "along c": 2.2}, "birefringence_at_long_wavelengths": 0.055, "birefringence_at_589_nm": 0.229, "abbe_number": null, "onset_of_direct_absorption_at_1_per_μm_eV": 2.16, "onset_above_band_gap_eV": 0.17, "onset_of_direct_absorption_at_10_per_μm_eV": 2.98, "direct_absorption_at_589_nm_per_μm": 0, "efficiency_of_an_ideal_solar_cell_0.5_μm_thick_by_direct_absorption_percent": 17.2}, "structure": {"cell": {"a": 5.08, "c": 4.791}, "sites": [["Cs", "1a", 0, 0, 0], ["Na", "1b", "1/3", "2/3", 0.4931], ["P", "1c", "2/3", "1/3", 0.4958], ["H", "1c", "2/3", "1/3", 0.7965]], "relaxed_in": "r²SCAN+rVV10", "starting_structure": "a guess, made by putting other elements into another crystal's structure, and relaxing or resizing it with learned potentials"}, "ground_state": {"method": "r²SCAN+rVV10", "program": "dft", "energy_above_hull_meV_per_atom": 0, "magnetic_order": "none"}, "notes_on_the_results": {"notes": ["Every transition is moved up by 0.49 eV, which makes the least direct gap 2.15 eV, as in HSE06. The band gap in HSE06 is 2.00 eV, and without phonons nothing is absorbed between the two.", "The transition across r²SCAN+rVV10's least direct gap, at Γ, is allowed: its Kane energy 2|p|²/m is 1.97 eV, as a mean over polarisations (3.0 across c and 0.00 along c). That is summed over the 2 transitions within about 0.03 eV of the lowest.", "Some polarisation reaches 1 per μm at 2.15 eV, and at 3.00 eV all of them do, a spread of 0.85 eV. By axis, it is first reached at 2.15 eV across c and 3.00 eV along c.", "Up to 9 eV, the mean ε₂, smoothed by 0.1 eV, has peaks of 3.9 at 3.3 eV, 4.0 at 3.9 eV, 6.8 at 5.1 eV and 4.1 at 6.8 eV.", "The mean index rises by 0.1545 from 656 to 486 nm, for an Abbe number of 8.8, which doesn't count, since the crystal absorbs at or near those wavelengths.", "Sunlight (AM1.5G) offers 14.6 mA/cm² above the band gap of 2.00 eV, of which a film 500 nm thick on a mirror, with no reflection at its front, absorbs 11.0 by direct transitions. With only the radiative loss of a perfect absorber with that gap, a film's efficiency would be 17.2%."]}, "run_times": {"this_property": ["HSE06 single point with band energies (4 atoms, 5×5×5 k-mesh, bands at 5 k-points): 11 s on 16 vCPUs (AMD EPYC).", "r²SCAN+rVV10 single point with independent-particle optics (4 atoms, 180 k-points, 45-point k-mesh for the optics, 32 bands, k·p interpolation between the k-points): 15 s on 4 vCPUs (AMD EPYC).", "r²SCAN+rVV10 single point with independent-particle optics (4 atoms, 180 k-points, 1 k-point for the optics, 8 empty bands): 10 s on 4 vCPUs (AMD EPYC).", "Together these used 4.6 vCPU-minutes."]}}